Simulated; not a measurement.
{"formula": "Hf3PdZn2", "space_group": "P4mm", "property": "relaxed structure and formation energy", "method": {"name": "r²SCAN", "program": "dft", "known_error": "On alloys and other crystals with few anions or none in our tests, it missed measured formation enthalpies by 0.05 eV per atom and volumes by 1.5% on average. Its competing phases and elements may have used any of our builds. Put on one zero, their energies agreed within 0.13 meV per atom in nine of ten, but about one magnetic run in fifty ended in another state."}, "notes": ["A learned potential took the relaxation's first steps, and DFT finished it. No distortion of lower symmetry was looked for, except any that an order of spins or orbitals brings, so the crystal may be unstable against one.", "The values with spin–orbit coupling rest on a further run, with no atom moved. All the others leave it out.", "The hull is built from a list of measured and predicted phases of these elements, in the same method. Most of those were relaxed by a learned potential and then loosely by DFT, which in a few left the potential's cell as it was.", "In our tests the cohesive energies of 22 transition metals missed by 0.4 eV per atom on average, and a compound carries its elements' errors in proportion.", "The states at the Fermi level are averaged over about 0.1 eV.", "A label such as Hf1 counts that element's sites, in the structure's order.", "The formation energy is relative to hcp Hf, fcc Pd (ferromagnetic in r²SCAN, unlike the real metal; the moments lower that metal by about 10 meV per Pd atom) and hcp Zn.", "Our list of phases has no other structure of this formula, so none was compared."], "structure": {"cell": {"a": 3.332, "c": 9.736}, "sites": [["Hf", "1a", 0, 0, 0], ["Hf", "1a", 0, 0, 0.3378], ["Hf", "1b", 0.5, 0.5, 0.5384], ["Pd", "1b", 0.5, 0.5, 0.8452], ["Zn", "1a", 0, 0, 0.7055], ["Zn", "1b", 0.5, 0.5, 0.1658]], "relaxed_in": "r²SCAN", "before_relaxation": {"source": "a calculated one from the Open Quantum Materials Database", "space_group": "P4mm", "cell": {"a": 3.338, "c": 9.836}, "sites": [["Hf", "1a", 0, 0, 0], ["Hf", "1a", 0, 0, 0.3378], ["Hf", "1b", 0.5, 0.5, 0.5367], ["Pd", "1b", 0.5, 0.5, 0.8448], ["Zn", "1a", 0, 0, 0.7045], ["Zn", "1b", 0.5, 0.5, 0.1667]]}}, "values": {"formation_energy_eV_per_atom": -0.383, "energy_above_hull_meV_per_atom": 19, "cohesive_energy_eV_per_atom": 4.74, "band_gap_eV": 0.0, "states_at_fermi_level_per_eV_per_atom": 0.51, "unenhanced_sommerfeld_coefficient_mJ_per_K2_per_mol_of_atoms": 1.21, "density_g_per_cm3": 11.87, "volume_Å3_per_atom": 18.01, "magnetic_order": "none", "formation_energy_with_spin_orbit_eV_per_atom": -0.384, "band_gap_with_spin_orbit_eV": 0.0, "states_at_fermi_level_with_spin_orbit_per_eV_per_atom": 0.51, "dimensions_of_bonding": 3, "is_polar": true, "nearest_neighbours_Å": {"Pd–Zn": 2.72, "Hf–Pd": 2.8, "Hf–Zn": 2.86}, "neighbours": {"Hf1": "4 Pd at 2.80 Å, 5 Zn (4 at 2.86 and 1 at 2.87 Å) and 5 Hf (1 at 3.29 and 4 at 3.33 Å)", "Hf2": "4 Zn at 2.89 Å and 9 Hf (4 at 3.06, 1 at 3.29 and 4 at 3.33 Å)", "Hf3": "4 Zn at 2.86 Å, 1 Pd at 2.99 Å and 8 Hf (4 at 3.06 and 4 at 3.33 Å)", "Pd": "5 Zn (4 at 2.72 and 1 at 3.12 Å) and 5 Hf (4 at 2.80 and 1 at 2.99 Å)", "Zn1": "4 Pd at 2.72 Å and 5 Hf (4 at 2.86 and 1 at 2.87 Å)", "Zn2": "8 Hf (4 at 2.86 and 4 at 2.89 Å), 1 Pd at 3.12 Å and 4 Zn at 3.33 Å"}, "shortest_distances_of_other_pairs_Å": {"Pd–Pd": 3.33}, "lowest_mixture_of_other_formulas": [{"formula": "Hf8Pd3Zn", "space_group": "P4/mmm", "share_of_atoms": 0.5, "formation_energy_eV_per_atom": -0.441, "structure_is_by_analogy": true}, {"formula": "HfZn2", "space_group": "Fd-3m", "share_of_atoms": 0.375, "formation_energy_eV_per_atom": -0.288, "structure_is_from": "the Materials Project"}, {"formula": "HfPdZn", "space_group": "Cmcm", "share_of_atoms": 0.125, "formation_energy_eV_per_atom": -0.584, "structure_is_from": "OQMD"}], "energy_above_that_mixture_meV_per_atom": 19}, "notes_on_the_results": {"notes": ["No lower state came from starting with parallel or opposed spins."]}, "run_times": {"relaxation_and_ground_state": ["The learned potential PET-MAD, first guess at the structure, which DFT may not use (6 atoms): 10 s on 4 vCPUs (AMD EPYC).", "r²SCAN single point, 10 runs: from 12 s (6 atoms, 288 k-points, light settings) to 53 s (12 atoms, 144 k-points, spin-polarised, light settings) on 4 vCPUs (AMD EPYC), summing to 4.7 min.", "r²SCAN single point (12 atoms, 144 k-points, spin-polarised, light settings): 17 s on 16 vCPUs (AMD EPYC).", "r²SCAN relaxation (6 atoms, 384 k-points, 5 steps): 20 s on 4 vCPUs (AMD EPYC).", "r²SCAN single point with band energies (6 atoms, 392 k-points, bands at 205 k-points): 34 s on 4 vCPUs (AMD EPYC).", "r²SCAN single point with density of states (6 atoms, 243 k-points, 1,944-point k-mesh for the density of states): 24 s on 4 vCPUs (AMD EPYC).", "r²SCAN+SOC single point with density of states (6 atoms, 243 k-points, 1,944-point k-mesh for the density of states): 28 s on 16 vCPUs (AMD EPYC).", "Together these used 37 vCPU-minutes."]}}